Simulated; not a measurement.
{"material": "amorphous Ti₀.₇La₀.₃O₁.₅₉N₀.₁₈ on Si", "family": "amorphous insulators on silicon, germanium and other cubic channels", "design": {"channel": "Si", "host": "Ti", "guest": "La", "share": 0.3, "nitrogen": 0.1}, "what": "one periodic stack of amorphous Ti₀.₇La₀.₃O₁.₅₉N₀.₁₈ and Si(001), with two interfaces", "formula": "La12Ti28N8O78Si88", "method": "A stack is periodic, with two abrupt interfaces on Si(001), and has no native oxide, interlayer, hydrogen or fixed charge. The insulator has just enough extra anions to take the electrons of the faces' cut bonds. The insulator was melted and quenched between the faces by the learned potential PET-MAD, with every mass set to 25 u, under restraints that keep the channel whole, its back bonds free of anions, the anions apart and the film unpolarised. Then r²SCAN relaxed it for up to about eight steps at one k-point, with the channel's inner planes held, and lined up the two sides by the potentials at their atoms. The insulator's edges are medians over 6 cells of the glass alone, which PET-MAD quenched and r²SCAN relaxed. They are from PBE0 with 1/ε∞ of exact exchange, in one snapshot of PET-MAD's zero-point and 300 K vibrations. The channel's edges are HSE06's at r²SCAN's lattice, with the valence edge raised as spin–orbit coupling raises r²SCAN's. The code is our DFT code, but for the channel's lattice and spin–orbit shift and the glass's ε∞, which are VASP's.", "check_against_measurements": {"summary": "This method failed its check, against internal photoemission from one group on 12 channels and photoemission from seven groups on silicon. Between channels, a change in the insulator's conduction edge over the channel's valence edge was 0.68 eV off (root mean square), where 0.5 was allowed and predicting no change gives 0.70. A change of insulator was 0.69 eV off for electrons, against 0.64, and 0.87 for holes, against 0.92. Without silica, both were about twice as far off as predicting no change. Against internal photoemission, the conduction edges of insulators other than silica lay 0.5 eV too low on silicon, on average, and 0.5 eV too high on germanium. Barriers for holes were 0.7 eV too high on average, and Al₂O₃'s and HfO₂'s on silicon 0.9 to 2.3 eV too high. Nine of the alloy channels weren't compared, SiGe among them. The channel's gap, which the barrier for electrons subtracts, is unchecked, as are the density, the permittivity and the bonds.", "properties": {}}, "caveats": ["The potential feels no long-range field, and it sets where the ions near the interface end up, and so the interface's dipole. Melting eight pairs again in r²SCAN moved their mean barriers by up to 0.7 eV, and the standard errors leave that out.", "A stack has a gap if r²SCAN gives it over 0.3 eV at its one k-point. The others are averaged in, and the mean is unsound if they are the majority.", "By our own rule, a cell is partly crystallised if its cations' strongest Bragg peak is over half a perfect crystal's. Glassy ones have 0.15 to 0.4 of it, and some lie between.", "The hybrid's gaps of these glasses can miss those of real films by about 2 eV either way. Silica's is 9.9 eV against a measured 8.9 (Afanas'ev and Stesmans, 2000)."], "against_photoemission": "This very pair wasn't compared. In the check's TiO₂ on Si, the barrier for holes is 1.13 eV above one group's measured value. Nitrogen moves the valence edge, and this design may miss by another amount.", "this_stack": {"electron_barrier_ev": 0.37, "hole_barrier_ev": 2.749, "r2scan_gap_at_one_k_point_ev": 0.351}, "mean_of_all_stacks": {"electron_barrier_ev": 0.541, "hole_barrier_ev": 2.58, "percent_with_a_gap": 100.0}, "partly_crystallised": false, "strongest_bragg_peak_of_the_cations": 0.168, "mean_atom_of_the_channel_faces": {"bonds_to_insulator_anions": 2.062, "bonds_to_insulator_cations": 0.062, "bonds_along_the_face": 0.0, "share_with_under_four_bonds": 0.0}, "largest_force_left_ev_angstrom": 0.066, "quench_ps": 14.4, "structure_from_learned_potential": {"lattice_angstrom": [[10.88, 0.0, 0.0], [0.0, 10.88, 0.0], [0.0, 0.0, 30.696]], "sites_fractional": [["Si", 0.9858, 0.0065, 0.4641], ["Si", 0.256, 0.2717, 0.4367], ["Si", 0.9866, 0.4749, 0.4515], ["Si", 0.2557, 0.7744, 0.4371], ["Si", 0.4755, 0.9722, 0.4455], ["Si", 0.7631, 0.2701, 0.4456], ["Si", 0.463, 0.4828, 0.4416], ["Si", 0.7845, 0.7823, 0.4482], ["Si", 0.1155, 0.3813, 0.3963], ["Si", 0.3742, 0.1213, 0.4007], ["Si", 0.1122, 0.8908, 0.3989], ["Si", 0.3672, 0.6267, 0.3963], ["Si", 0.6212, 0.3791, 0.4018], ["Si", 0.8791, 0.123, 0.4037], ["Si", 0.63, 0.8759, 0.4016], ["Si", 0.8827, 0.6271, 0.4053], ["Si", 0.9962, 0.246, 0.355], ["Si", 0.2479, 0.0008, 0.3546], ["Si", 0.0018, 0.7502, 0.3562], ["Si", 0.2452, 0.501, 0.3527], ["Si", 0.501, 0.249, 0.3562], ["Si", 0.7519, 0.0031, 0.3563], ["Si", 0.504, 0.7504, 0.3553], ["Si", 0.7512, 0.5056, 0.3578], ["Si", 0.125, 0.125, 0.3101], ["Si", 0.375, 0.375, 0.3101], ["Si", 0.125, 0.625, 0.3101], ["Si", 0.375, 0.875, 0.3101], ["Si", 0.625, 0.125, 0.3101], ["Si", 0.875, 0.375, 0.3101], ["Si", 0.625, 0.625, 0.3101], ["Si", 0.875, 0.875, 0.3101], ["Si", 0.0, 0.0, 0.2658], ["Si", 0.25, 0.25, 0.2658], ["Si", 0.0, 0.5, 0.2658], ["Si", 0.25, 0.75, 0.2658], ["Si", 0.5, 0.0, 0.2658], ["Si", 0.75, 0.25, 0.2658], ["Si", 0.5, 0.5, 0.2658], ["Si", 0.75, 0.75, 0.2658], ["Si", 0.125, 0.375, 0.2215], ["Si", 0.375, 0.125, 0.2215], ["Si", 0.125, 0.875, 0.2215], ["Si", 0.375, 0.625, 0.2215], ["Si", 0.625, 0.375, 0.2215], ["Si", 0.875, 0.125, 0.2215], ["Si", 0.625, 0.875, 0.2215], ["Si", 0.875, 0.625, 0.2215], ["Si", 0.0, 0.25, 0.1772], ["Si", 0.25, 0.0, 0.1772], ["Si", 0.0, 0.75, 0.1772], ["Si", 0.25, 0.5, 0.1772], ["Si", 0.5, 0.25, 0.1772], ["Si", 0.75, 0.0, 0.1772], ["Si", 0.5, 0.75, 0.1772], ["Si", 0.75, 0.5, 0.1772], ["Si", 0.125, 0.125, 0.1329], ["Si", 0.375, 0.375, 0.1329], ["Si", 0.125, 0.625, 0.1329], ["Si", 0.375, 0.875, 0.1329], ["Si", 0.625, 0.125, 0.1329], ["Si", 0.875, 0.375, 0.1329], ["Si", 0.625, 0.625, 0.1329], ["Si", 0.875, 0.875, 0.1329], ["Si", 0.9986, 0.0006, 0.0864], ["Si", 0.2532, 0.2485, 0.0877], ["Si", 0.002, 0.4967, 0.0921], ["Si", 0.2486, 0.7522, 0.0886], ["Si", 0.4961, 0.0063, 0.0905], ["Si", 0.7531, 0.2466, 0.0863], ["Si", 0.5024, 0.4978, 0.0862], ["Si", 0.7468, 0.7516, 0.0893], ["Si", 0.1224, 0.3743, 0.0468], ["Si", 0.3818, 0.1283, 0.0422], ["Si", 0.123, 0.8746, 0.0425], ["Si", 0.3764, 0.6304, 0.0442], ["Si", 0.6301, 0.3716, 0.0404], ["Si", 0.8757, 0.1191, 0.0383], ["Si", 0.6177, 0.8813, 0.0481], ["Si", 0.8761, 0.6189, 0.0504], ["Si", 0.9897, 0.2693, 0.9981], ["Si", 0.2733, 0.9809, 0.0015], ["Si", 0.0056, 0.7246, 0.0036], ["Si", 0.219, 0.5295, 0.0064], ["Si", 0.5285, 0.2278, 0.9944], ["Si", 0.7214, 0.0068, 0.9978], ["Si", 0.4814, 0.7792, 0.0017], ["Si", 0.7859, 0.4789, 0.0016], ["Ti", 0.3979, 0.3721, 0.7065], ["O", 0.1154, 0.8481, 0.5626], ["Ti", 0.8507, 0.5146, 0.7612], ["N", 0.4142, 0.708, 0.7589], ["O", 0.1243, 0.9928, 0.489], ["O", 0.3674, 0.4088, 0.6471], ["Ti", 0.4144, 0.977, 0.5896], ["Ti", 0.7774, 0.5427, 0.6145], ["O", 0.3068, 0.38, 0.8825], ["O", 0.6294, 0.1183, 0.982], ["O", 0.0617, 0.2365, 0.9526], ["O", 0.3501, 0.7982, 0.556], ["O", 0.1682, 0.8094, 0.811], ["O", 0.3642, 0.4386, 0.7622], ["O", 0.0964, 0.1608, 0.8638], ["Ti", 0.4892, 0.5683, 0.7734], ["O", 0.6366, 0.6644, 0.61], ["O", 0.8064, 0.5455, 0.558], ["Ti", 0.2396, 0.7434, 0.6048], ["O", 0.2236, 0.0419, 0.9558], ["O", 0.5981, 0.6911, 0.826], ["Ti", 0.3066, 0.375, 0.8195], ["O", 0.7723, 0.8729, 0.7796], ["O", 0.625, 0.7832, 0.6924], ["O", 0.2678, 0.4665, 0.9614], ["O", 0.7569, 0.5599, 0.9582], ["O", 0.8168, 0.4324, 0.7031], ["La", 0.547, 0.6981, 0.5362], ["Ti", 0.4536, 0.7478, 0.6997], ["Ti", 0.2109, 0.9129, 0.686], ["O", 0.1204, 0.0436, 0.6675], ["La", 0.4463, 0.108, 0.7532], ["O", 0.7425, 0.9227, 0.9537], ["O", 0.4094, 0.5367, 0.8293], ["Ti", 0.4041, 0.4211, 0.9283], ["Ti", 0.7286, 0.9, 0.7138], ["O", 0.2627, 0.2845, 0.5591], ["O", 0.1758, 0.239, 0.4803], ["Ti", 0.4711, 0.5353, 0.6298], ["O", 0.3013, 0.0332, 0.5443], ["O", 0.9003, 0.8629, 0.7029], ["O", 0.9242, 0.0939, 0.502], ["La", 0.9724, 0.6802, 0.5399], ["Ti", 0.7589, 0.7545, 0.8258], ["O", 0.5121, 0.5404, 0.9098], ["N", 0.5751, 0.9051, 0.5834], ["O", 0.8685, 0.1761, 0.6692], ["O", 0.316, 0.2306, 0.7079], ["O", 0.3748, 0.6823, 0.6454], ["O", 0.7226, 0.7454, 0.4946], ["O", 0.5822, 0.7321, 0.9661], ["La", 0.5348, 0.1586, 0.8742], ["O", 0.1154, 0.7833, 0.6452], ["O", 0.889, 0.6461, 0.6411], ["O", 0.919, 0.3808, 0.7807], ["O", 0.9221, 0.3365, 0.8673], ["Ti", 0.9226, 0.3312, 0.6683], ["O", 0.11, 0.6222, 0.9877], ["La", 0.2601, 0.4793, 0.5252], ["O", 0.7169, 0.2286, 0.4938], ["Ti", 0.7383, 0.06, 0.7997], ["Ti", 0.3091, 0.8568, 0.773], ["O", 0.4184, 0.0093, 0.896], ["O", 0.0637, 0.1586, 0.575], ["O", 0.382, 0.2323, 0.8175], ["N", 0.379, 0.8948, 0.7091], ["O", 0.8445, 0.6287, 0.8091], ["Ti", 0.8205, 0.9356, 0.895], ["O", 0.9131, 0.7603, 0.9641], ["O", 0.8997, 0.1211, 0.7979], ["O", 0.8956, 0.8783, 0.4695], ["O", 0.357, 0.376, 0.4555], ["N", 0.3693, 0.8697, 0.9791], ["N", 0.5577, 0.3019, 0.7103], ["O", 0.4136, 0.9448, 0.8014], ["O", 0.368, 0.7565, 0.8883], ["O", 0.0822, 0.3413, 0.6664], ["O", 0.1688, 0.6139, 0.5786], ["N", 0.484, 0.2849, 0.946], ["O", 0.6619, 0.0362, 0.7367], ["Ti", 0.1845, 0.1572, 0.533], ["O", 0.8896, 0.3782, 0.9848], ["La", 0.9476, 0.0146, 0.621], ["O", 0.4522, 0.1182, 0.6172], ["O", 0.9357, 0.0378, 0.9186], ["La", 0.232, 0.2205, 0.6363], ["La", 0.0907, 0.4316, 0.9014], ["O", 0.4768, 0.55, 0.4883], ["Ti", 0.6897, 0.8334, 0.6177], ["N", 0.042, 0.5031, 0.502], ["La", 0.6541, 0.1749, 0.6413], ["Ti", 0.0881, 0.7841, 0.8626], ["Ti", 0.2237, 0.8788, 0.5212], ["La", 0.7252, 0.0103, 0.5233], ["O", 0.632, 0.4478, 0.6394], ["O", 0.0889, 0.6335, 0.883], ["O", 0.6207, 0.172, 0.8046], ["O", 0.9575, 0.6147, 0.7297], ["Ti", 0.9914, 0.7241, 0.6876], ["O", 0.1392, 0.366, 0.821], ["O", 0.195, 0.7352, 0.4853], ["O", 0.3652, 0.8686, 0.4587], ["O", 0.1252, 0.7954, 0.7221], ["O", 0.7482, 0.7596, 0.8906], ["O", 0.8727, 0.3719, 0.4601], ["Ti", 0.9865, 0.2679, 0.823], ["La", 0.0174, 0.9331, 0.7715], ["Ti", 0.7446, 0.7257, 0.9482], ["O", 0.302, 0.9156, 0.6279], ["O", 0.4974, 0.5454, 0.7024], ["Ti", 0.4778, 0.6477, 0.8672], ["O", 0.9299, 0.8512, 0.8499], ["N", 0.715, 0.0097, 0.8589], ["Ti", 0.3216, 0.9002, 0.9176], ["O", 0.1525, 0.9079, 0.8972], ["O", 0.2089, 0.9942, 0.7504], ["O", 0.6655, 0.5207, 0.7603], ["O", 0.7797, 0.14, 0.5817], ["O", 0.7326, 0.9687, 0.6558], ["La", 0.8857, 0.2991, 0.5404], ["O", 0.8254, 0.8562, 0.583], ["Ti", 0.0896, 0.0898, 0.9149], ["O", 0.8581, 0.3811, 0.6155], ["O", 0.5351, 0.0073, 0.4914], ["O", 0.4356, 0.5369, 0.5745], ["Ti", 0.6428, 0.4438, 0.7038]]}, "structure_after_r2scan": {"lattice_angstrom": [[10.88, 0.0, 0.0], [0.0, 10.88, 0.0], [0.0, 0.0, 30.696]], "sites_fractional": [["Si", 0.9914, 0.0034, 0.4582], ["Si", 0.2565, 0.271, 0.4346], ["Si", 0.9887, 0.4723, 0.4493], ["Si", 0.2574, 0.7722, 0.436], ["Si", 0.4764, 0.9704, 0.4442], ["Si", 0.7642, 0.2692, 0.443], ["Si", 0.4632, 0.483, 0.4394], ["Si", 0.7824, 0.7826, 0.445], ["Si", 0.1155, 0.3801, 0.3947], ["Si", 0.3742, 0.1195, 0.4002], ["Si", 0.1134, 0.8892, 0.399], ["Si", 0.3676, 0.6262, 0.3952], ["Si", 0.6211, 0.3787, 0.401], ["Si", 0.8785, 0.1231, 0.4024], ["Si", 0.6293, 0.8769, 0.3995], ["Si", 0.8828, 0.626, 0.4047], ["Si", 0.9952, 0.2455, 0.3539], ["Si", 0.2477, 0.0001, 0.3542], ["Si", 0.0012, 0.7501, 0.3557], ["Si", 0.2456, 0.5004, 0.3519], ["Si", 0.5004, 0.2484, 0.3557], ["Si", 0.7524, 0.004, 0.3551], ["Si", 0.5037, 0.7503, 0.3543], ["Si", 0.7513, 0.5046, 0.3571], ["Si", 0.125, 0.125, 0.3101], ["Si", 0.375, 0.375, 0.3101], ["Si", 0.125, 0.625, 0.3101], ["Si", 0.375, 0.875, 0.3101], ["Si", 0.625, 0.125, 0.3101], ["Si", 0.875, 0.375, 0.3101], ["Si", 0.625, 0.625, 0.3101], ["Si", 0.875, 0.875, 0.3101], ["Si", 0.0, 0.0, 0.2658], ["Si", 0.25, 0.25, 0.2658], ["Si", 0.0, 0.5, 0.2658], ["Si", 0.25, 0.75, 0.2658], ["Si", 0.5, 0.0, 0.2658], ["Si", 0.75, 0.25, 0.2658], ["Si", 0.5, 0.5, 0.2658], ["Si", 0.75, 0.75, 0.2658], ["Si", 0.125, 0.375, 0.2215], ["Si", 0.375, 0.125, 0.2215], ["Si", 0.125, 0.875, 0.2215], ["Si", 0.375, 0.625, 0.2215], ["Si", 0.625, 0.375, 0.2215], ["Si", 0.875, 0.125, 0.2215], ["Si", 0.625, 0.875, 0.2215], ["Si", 0.875, 0.625, 0.2215], ["Si", 0.0, 0.25, 0.1772], ["Si", 0.25, 0.0, 0.1772], ["Si", 0.0, 0.75, 0.1772], ["Si", 0.25, 0.5, 0.1772], ["Si", 0.5, 0.25, 0.1772], ["Si", 0.75, 0.0, 0.1772], ["Si", 0.5, 0.75, 0.1772], ["Si", 0.75, 0.5, 0.1772], ["Si", 0.125, 0.125, 0.1329], ["Si", 0.375, 0.375, 0.1329], ["Si", 0.125, 0.625, 0.1329], ["Si", 0.375, 0.875, 0.1329], ["Si", 0.625, 0.125, 0.1329], ["Si", 0.875, 0.375, 0.1329], ["Si", 0.625, 0.625, 0.1329], ["Si", 0.875, 0.875, 0.1329], ["Si", 0.0005, 0.9982, 0.0862], ["Si", 0.2547, 0.2472, 0.0876], ["Si", 0.0037, 0.4948, 0.0917], ["Si", 0.2491, 0.7515, 0.0882], ["Si", 0.4981, 0.0044, 0.0903], ["Si", 0.7546, 0.2449, 0.0863], ["Si", 0.5036, 0.4963, 0.0863], ["Si", 0.7491, 0.7493, 0.0891], ["Si", 0.1248, 0.372, 0.046], ["Si", 0.3829, 0.126, 0.0418], ["Si", 0.1234, 0.8721, 0.041], ["Si", 0.3779, 0.6289, 0.0441], ["Si", 0.6318, 0.3695, 0.0402], ["Si", 0.8769, 0.1168, 0.038], ["Si", 0.6204, 0.8785, 0.0479], ["Si", 0.8777, 0.6171, 0.0494], ["Si", 0.9914, 0.2667, 0.9979], ["Si", 0.277, 0.9774, 0.0009], ["Si", 0.0077, 0.7195, 0.0018], ["Si", 0.2217, 0.5274, 0.0061], ["Si", 0.5316, 0.2231, 0.9947], ["Si", 0.7225, 0.004, 0.9976], ["Si", 0.4848, 0.776, 0.0015], ["Si", 0.7889, 0.4746, 0.0012], ["Ti", 0.4037, 0.3651, 0.7053], ["O", 0.1181, 0.8467, 0.5617], ["Ti", 0.8578, 0.5039, 0.7593], ["N", 0.4133, 0.6987, 0.7564], ["O", 0.1297, 0.9896, 0.4869], ["O", 0.3735, 0.403, 0.6463], ["Ti", 0.4176, 0.9728, 0.5881], ["Ti", 0.7814, 0.5435, 0.6116], ["O", 0.3175, 0.3821, 0.8822], ["O", 0.6305, 0.1137, 0.9798], ["O", 0.0632, 0.2315, 0.9522], ["O", 0.3537, 0.7957, 0.5549], ["O", 0.1705, 0.8051, 0.8102], ["O", 0.3769, 0.4314, 0.762], ["O", 0.1047, 0.1517, 0.8638], ["Ti", 0.4981, 0.5648, 0.7723], ["O", 0.6364, 0.6627, 0.6095], ["O", 0.8047, 0.5556, 0.555], ["Ti", 0.2417, 0.7406, 0.6029], ["O", 0.2315, 0.0397, 0.9546], ["O", 0.6052, 0.684, 0.8218], ["Ti", 0.3167, 0.3724, 0.8195], ["O", 0.7763, 0.8725, 0.7805], ["O", 0.6257, 0.7785, 0.6948], ["O", 0.2762, 0.4655, 0.9612], ["O", 0.7565, 0.5534, 0.9573], ["O", 0.8229, 0.4175, 0.702], ["La", 0.5511, 0.693, 0.5347], ["Ti", 0.4548, 0.7412, 0.698], ["Ti", 0.2115, 0.9077, 0.6849], ["O", 0.1235, 0.0378, 0.6652], ["La", 0.4532, 0.1045, 0.7541], ["O", 0.7464, 0.917, 0.9541], ["O", 0.4191, 0.535, 0.8282], ["Ti", 0.4138, 0.4212, 0.9288], ["Ti", 0.7315, 0.8945, 0.7135], ["O", 0.267, 0.2795, 0.5576], ["O", 0.1774, 0.2406, 0.479], ["Ti", 0.477, 0.5309, 0.6284], ["O", 0.3056, 0.0307, 0.5429], ["O", 0.9023, 0.8514, 0.7047], ["O", 0.9317, 0.0919, 0.498], ["La", 0.9776, 0.6791, 0.5343], ["Ti", 0.7664, 0.7492, 0.8251], ["O", 0.5262, 0.5335, 0.9072], ["N", 0.581, 0.9056, 0.5821], ["O", 0.8769, 0.1727, 0.6627], ["O", 0.3212, 0.2242, 0.7074], ["O", 0.3771, 0.6756, 0.644], ["O", 0.7179, 0.7512, 0.4916], ["O", 0.583, 0.7268, 0.9651], ["La", 0.5442, 0.1546, 0.8763], ["O", 0.1177, 0.7801, 0.6442], ["O", 0.8882, 0.6477, 0.6397], ["O", 0.9273, 0.3737, 0.7811], ["O", 0.9342, 0.3311, 0.8677], ["Ti", 0.9289, 0.3282, 0.6636], ["O", 0.1127, 0.6176, 0.9856], ["La", 0.2631, 0.4731, 0.5237], ["O", 0.7204, 0.2258, 0.4914], ["Ti", 0.7464, 0.0549, 0.8007], ["Ti", 0.312, 0.8487, 0.7712], ["O", 0.4246, 0.0039, 0.894], ["O", 0.0687, 0.1538, 0.573], ["O", 0.3902, 0.2293, 0.8177], ["N", 0.3797, 0.888, 0.7072], ["O", 0.8505, 0.6263, 0.8054], ["Ti", 0.8279, 0.9283, 0.8962], ["O", 0.9168, 0.7516, 0.961], ["O", 0.907, 0.1158, 0.798], ["O", 0.8936, 0.878, 0.466], ["O", 0.3569, 0.3764, 0.4528], ["N", 0.3739, 0.8674, 0.9784], ["N", 0.5626, 0.2925, 0.7067], ["O", 0.4177, 0.936, 0.799], ["O", 0.3796, 0.7502, 0.8879], ["O", 0.0885, 0.3396, 0.6625], ["O", 0.1724, 0.6119, 0.5762], ["N", 0.4886, 0.2819, 0.9457], ["O", 0.6673, 0.0328, 0.7351], ["Ti", 0.1882, 0.1531, 0.5306], ["O", 0.8927, 0.3754, 0.9832], ["La", 0.9558, 0.0072, 0.6165], ["O", 0.4526, 0.1149, 0.6157], ["O", 0.9443, 0.027, 0.9202], ["La", 0.238, 0.2159, 0.6344], ["La", 0.1023, 0.4267, 0.902], ["O", 0.4755, 0.5495, 0.4865], ["Ti", 0.6971, 0.8301, 0.6145], ["N", 0.0454, 0.4971, 0.5001], ["La", 0.6581, 0.1607, 0.6381], ["Ti", 0.0938, 0.7777, 0.8624], ["Ti", 0.2265, 0.8779, 0.5196], ["La", 0.7309, 0.0052, 0.5189], ["O", 0.6395, 0.4439, 0.6371], ["O", 0.0993, 0.6255, 0.8806], ["O", 0.6257, 0.1642, 0.8048], ["O", 0.9653, 0.5986, 0.7264], ["Ti", 0.9955, 0.7169, 0.6872], ["O", 0.1492, 0.3594, 0.8212], ["O", 0.194, 0.7339, 0.4839], ["O", 0.3666, 0.8664, 0.4575], ["O", 0.1272, 0.7872, 0.7212], ["O", 0.7478, 0.7536, 0.8896], ["O", 0.8752, 0.3695, 0.4574], ["Ti", 0.9979, 0.2623, 0.8235], ["La", 0.0203, 0.926, 0.7714], ["Ti", 0.7454, 0.7183, 0.9477], ["O", 0.3054, 0.9117, 0.6265], ["O", 0.506, 0.5386, 0.7008], ["Ti", 0.4907, 0.6441, 0.8661], ["O", 0.9347, 0.8418, 0.8501], ["N", 0.7266, 0.0082, 0.86], ["Ti", 0.3301, 0.8935, 0.9168], ["O", 0.1612, 0.8979, 0.8973], ["O", 0.2107, 0.9858, 0.7485], ["O", 0.6736, 0.5105, 0.7582], ["O", 0.7848, 0.1341, 0.5783], ["O", 0.7423, 0.9577, 0.6545], ["La", 0.8915, 0.2915, 0.5368], ["O", 0.8284, 0.8516, 0.5782], ["Ti", 0.0963, 0.0848, 0.9158], ["O", 0.8681, 0.3854, 0.6112], ["O", 0.5366, 0.0057, 0.49], ["O", 0.4397, 0.5308, 0.5733], ["Ti", 0.6491, 0.4342, 0.7014]]}, "definitions": "The barrier for holes is the channel's valence edge less the insulator's, and that for electrons is the insulator's conduction edge less the channel's. By our own rule, the glass's valence edge passes over one filled level for every 20 anions, which in oxides usually puts it 0.2 to 0.7 eV under the highest, and with nitrogen can put it further. Its conduction edge passes over up to as many empty levels that are spread over fewer than ten atoms.", "run_times": ["r²SCAN and HSE06 on the channel's crystal in our DFT code (8 atoms): 26 s on 16 vCPUs (Intel Xeon).", "melt, quench and vibrations of the glass with PET-MAD, 6 runs (102 atoms): 1,131 to 2,560 s each on 4 vCPUs (AMD EPYC, Intel Xeon).", "r²SCAN relaxation of the glass in our DFT code, 6 runs (102 atoms): 212 to 563 s each on 16 vCPUs (AMD EPYC, Intel Xeon).", "levels of the glass in our DFT code, once with HSE06 and twice with dielectric-dependent PBE0, 6 runs (102 atoms): 344 to 578 s each on 16 vCPUs (AMD EPYC, Intel Xeon).", "melt and quench of the insulator on the channel with PET-MAD, 10 runs (214 atoms): 973 to 1,450 s each on 16 vCPUs (AMD EPYC, Intel Xeon).", "r²SCAN relaxation of the stack in our DFT code, 10 runs (214 atoms): 121 to 235 s each on 16 vCPUs (AMD EPYC, Intel Xeon)."]}